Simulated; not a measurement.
{"formula": "HfZrCo", "space_group": "Fmmm", "property": "plasma frequency and Fermi velocity", "method": {"name": "r²SCAN", "program": "The DFT code and BoltzTraP2 26.3.1", "known_error": "In our tests on 28 metals, its plasma frequencies missed the measured ones by 13% in the median and were mostly too high, most of all in the magnets Fe and FeSn, at 1.7 and 2.6 times the measured."}, "notes": ["BoltzTraP2 interpolated the bands from 1151 irreducible k-points. The sums over the Fermi surface are at 300 K, without spin–orbit coupling. The plasma frequency is Drude's, unscreened. All electrons are taken to have one mean free path λ, which isn't calculated. Correlations that make electrons heavier are left out.", "These are the figures of the magnetic order that is given, and can change much with that order.", "The remaining notes are on the crystal's structure and ground state.", "r²SCAN puts the magnetic metals Cr, Fe and Co too low in energy beside many of their compounds, so one that has been made can seem unstable, most of all where that element is among its competing phases.", "r²SCAN can give a metal moments that are too large, or that the real one lacks, and can choose the wrong order."], "structure": {"cell": {"a": 5.561, "b": 8.815, "c": 8.943}, "sites": [["Hf", "8i", 0, 0, 0.1758], ["Zr", "8h", 0, 0.3249, 0], ["Co", "8f", 0.25, 0.25, 0.25]], "relaxed_in": "r²SCAN", "starting_structure": "a calculated one from the Open Quantum Materials Database"}, "values": {"plasma_frequency_eV": 2.52, "rms_fermi_velocity_1e5_m_per_s": 2.44, "resistivity_times_mean_free_path_1e-16_ohm_m2": 20.2, "lowest_plasma_frequency_eV": 2.43, "highest_plasma_frequency_eV": 2.62, "resistivity_times_mean_free_path_along_best_axis_1e-16_ohm_m2": 19.1, "resistivity_times_mean_free_path_along_worst_axis_1e-16_ohm_m2": 21.2}, "ground_state": {"method": "r²SCAN", "program": "dft", "energy_above_hull_meV_per_atom": 87, "magnetic_order": "antiferromagnetic"}, "notes_on_the_results": {"notes": ["The plasma frequency is 2.62 eV along c, 2.51 along a and 2.43 along b, with a root mean square of 2.52. On their own k-mesh, these sums have 0.74 states per eV and atom at the Fermi level.", "The resistivity times λ is 19.1 × 10⁻¹⁶ Ω m² along c, 20.6 along b and 21.2 along a, with a harmonic mean of 20.2."]}, "run_times": {"this_property": ["r²SCAN single point with band energies, 9 runs (12 atoms, 384 k-points, spin-polarised): from 29 s (bands at 177 k-points) to 78 s (bands at 428 k-points) on 16 vCPUs (AMD EPYC), summing to 9.6 min.", "BoltzTraP2, band interpolation and Boltzmann transport, 4 runs (12 atoms): from 5 s (18 bands, 78 irreducible k-points) to 13 s (20 bands, 1,151 irreducible k-points) on 4 vCPUs (AMD EPYC), summing to 29 s.", "Together these used 2.6 vCPU-hours."]}}